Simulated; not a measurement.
{"formula": "Y2ScPtAu2In3", "space_group": "Amm2", "property": "relaxed structure and formation energy", "method": {"name": "r²SCAN", "program": "our DFT code", "known_error": "On alloys and other crystals with few anions or none in our tests, it missed measured formation enthalpies by 0.05 eV per atom and volumes by 1.5% on average. Its competing phases and elements may have used any of our builds. Put on one zero, their energies agreed within 0.13 meV per atom in nine of ten, but about one magnetic run in fifty ended in another state."}, "notes": ["A learned potential took the relaxation's first steps, and DFT finished it. No distortion of lower symmetry was looked for, except any that an order of spins or orbitals brings, so the crystal may be unstable against one.", "The values with spin–orbit coupling rest on a further run, with no atom moved. All the others leave it out. In our tests on six compounds, our DFT code and VASP differed by 0.01 eV per atom on average in the coupling's effect on the formation energy.", "The hull is built from a list of measured and predicted phases of these elements, in the same method. Most of those were relaxed by a learned potential and then loosely by DFT, which in a few left the potential's cell as it was.", "In our tests the cohesive energies of 22 transition metals missed by 0.4 eV per atom on average, and a compound carries its elements' errors in proportion.", "The states at the Fermi level are averaged over about 0.1 eV.", "A label such as In1 counts that element's sites, in the structure's order.", "Our list of phases has no other structure of this formula, so none was compared."], "structure": {"cell": {"a": 3.83, "b": 13.252, "c": 7.681}, "sites": [["Y", "4d", 0, 0.2004, 0], ["Sc", "2a", 0, 0, 0.4032], ["Pt", "2a", 0, 0, 0.7949], ["Au", "4e", 0.5, 0.162, 0.3017], ["In", "2b", 0.5, 0, 0.0609], ["In", "4e", 0.5, 0.1284, 0.6671]], "relaxed_in": "r²SCAN", "before_relaxation": {"source": "a calculated one from the Open Quantum Materials Database", "space_group": "Amm2", "cell": {"a": 3.887, "b": 13.295, "c": 7.703}, "sites": [["Y", "4d", 0, 0.2004, 0], ["Sc", "2a", 0, 0, 0.4021], ["Pt", "2a", 0, 0, 0.7953], ["Au", "4e", 0.5, 0.1624, 0.3015], ["In", "2b", 0.5, 0, 0.0592], ["In", "4e", 0.5, 0.1279, 0.6669]]}}, "values": {"formation_energy_eV_per_atom": -0.918, "energy_above_hull_meV_per_atom": 9, "cohesive_energy_eV_per_atom": 4.47, "band_gap_eV": 0.0, "states_at_fermi_level_per_eV_per_atom": 0.44, "unenhanced_sommerfeld_coefficient_mJ_per_K2_per_mol_of_atoms": 1.03, "density_g_per_cm3": 9.85, "volume_Å3_per_atom": 21.66, "magnetic_order": "none", "formation_energy_with_spin_orbit_eV_per_atom": -0.932, "band_gap_with_spin_orbit_eV": 0.0, "states_at_fermi_level_with_spin_orbit_per_eV_per_atom": 0.45, "dimensions_of_bonding": 3, "is_polar": true, "nearest_neighbours_Å": {"Pt–In": 2.74, "Au–In": 2.83, "Sc–Au": 2.98, "Y–Au": 3.05}, "neighbours": {"Y": "4 Au at 3.05 Å, 1 Pt at 3.09 Å and 6 In (2 at 3.23, 2 at 3.31 and 2 at 3.33 Å)", "Sc": "4 Au at 2.98 Å, 1 Pt at 3.01 Å and 6 In (2 at 3.25 and 4 at 3.27 Å)", "Pt": "6 In (4 at 2.74 and 2 at 2.80 Å), 1 Sc at 3.01 Å and 2 Y at 3.09 Å", "Au": "3 In (1 at 2.83, 1 at 2.84 and 1 at 2.96 Å), 2 Sc at 2.98 Å and 4 Y at 3.05 Å", "In1": "2 Pt at 2.80 Å, 2 Au at 2.83 Å, 2 Sc at 3.25 Å and 4 Y at 3.31 Å", "In2": "2 Pt at 2.74 Å, 2 Au at 2.84 and 2.96 Å, 4 Y (2 at 3.23 and 2 at 3.33 Å) and 2 Sc at 3.27 Å"}, "shortest_distances_of_other_pairs_Å": {"In–In": 3.4, "Y–Y": 3.83, "Sc–Sc": 3.83, "Pt–Pt": 3.83, "Au–Au": 3.83}, "lowest_mixture_of_other_formulas": [{"formula": "Y3PtAu2In3", "space_group": "P-62m", "share_of_atoms": 0.667, "formation_energy_eV_per_atom": -0.965, "structure_is_from": "OQMD"}, {"formula": "Sc3PtAu2In3", "space_group": "P-62m", "share_of_atoms": 0.333, "formation_energy_eV_per_atom": -0.85, "structure_is_from": "our own calculations"}], "energy_above_that_mixture_meV_per_atom": 9}, "notes_on_the_results": {"notes": ["The formation energy is relative to hcp Y (ferromagnetic in r²SCAN, unlike the real metal; the moments lower that metal by about 40 meV per Y atom), hcp Sc (ferromagnetic in r²SCAN, unlike the real metal; the moments lower that metal by about 40 meV per Sc atom), fcc Pt, fcc Au and tetragonal In.", "No lower state came from starting with parallel or opposed spins."]}, "run_times": {"relaxation_and_ground_state": ["The learned potential PET-MAD, first guess at the structure, which DFT may not use (9 atoms): 9 s on 4 vCPUs (AMD EPYC).", "Our DFT code, r²SCAN single point, 9 runs (9 atoms): from 17 s (180 k-points, light settings) to 53 s (480 k-points) on 4 vCPUs (AMD EPYC), summing to 4.1 min.", "Our DFT code, r²SCAN single point, 4 runs (18 atoms, spin-polarised, light settings): from 21 s (96 k-points) to 35 s (144 k-points) on 16 vCPUs (AMD EPYC), summing to 99 s.", "Our DFT code, r²SCAN relaxation, 2 runs (9 atoms): 12 s (180 k-points, 6 steps) and 21 s (480 k-points, 4 steps) on 16 vCPUs (AMD EPYC).", "Our DFT code, r²SCAN single point with band energies (9 atoms, 210 k-points, bands at 211 k-points): 22 s on 16 vCPUs (AMD EPYC).", "Our DFT code, r²SCAN single point with density of states (9 atoms, 128 k-points, 1,024-point k-mesh for the density of states): 19 s on 16 vCPUs (AMD EPYC).", "Our DFT code, r²SCAN+SOC single point with density of states (9 atoms, 128 k-points, 1,024-point k-mesh for the density of states): 51 s on 16 vCPUs (AMD EPYC).", "Together these used 77 vCPU-minutes."]}}